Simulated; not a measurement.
{"formula": "FeAlF6", "space_group": "R-3", "property": "lattice thermal conductivity", "of": {"temperature_K": 600}, "method": {"name": "the phonons' Boltzmann equation with three-phonon, four-phonon and isotope scattering but none by spins, and wave-like tunnelling between branches, on forces from r²SCAN+U", "program": "The DFT code, phono3py 4.13 and FourPhonon 1.3, with our own scripts for the force constants", "known_error": "In our test of r²SCAN near 300 K on 7 crystals with such strongly damped phonons, it was typically a factor of 1.4 from the measured value, and mostly too low. None of those was a metal or a magnet, or held hydrogen."}, "notes": ["The crystal is taken as perfectly ordered, and any mixing of its elements on one kind of site, as in a solid solution, would usually lower the conductivity, and greatly if their masses differ widely.", "The conductivity is a mean over directions, for the perfect lattice as it is at 0 K, whether or not that survives to this temperature.", "The force constants were fitted to the forces in 84 randomly displaced supercells, with Born charges found by perturbation theory with PBEsol+U, on the crystal as relaxed in that, with a U of 3.5 eV on Fe.", "The forces are those of the antiferromagnetic state that was calculated, at 0 K. Heat that the spins carry is left out, and so is their scattering of phonons. That scattering would lower the lattice's part, above all where the spins are disordered. In our test at 300 K, MnF₂, MnO and MnTe, and NiO and Fe₂O₃ with a U, came out at 0.7 to 1.4 times their measured conductivities, but Cr₂O₃ at 3.4 times.", "The strongest bonds set the cubic forces' share, which says little of a loosely held atom.", "The carriers' medians are weighted by the heat that each mode carries, and that of the free path needn't be the product of the other two. These medians follow whichever modes still carry the heat, so more scattering can raise them.", "Branches are counted from the lowest at each wavevector.", "The phonons' mesh has 1,089 wavevectors, and a listed mode's share of the heat is that of all its equivalent wavevectors together. The modes nearest Γ also stand for the longer waves that the mesh misses, so their shares, and those of the lowest frequencies, depend on the mesh. The four-phonon rates are sampled at random, so the lifetime and share of a mode that is scattered mostly that way can be far off.", "Tunnelling between branches is in the conductivity, and is left out of the shares of the heat and of the medians.", "The heat capacity and the diffusivity too are the vibrations' alone.", "Wavevectors q are in the reciprocal axes of the conventional cell.", "The remaining notes are on the crystal's structure and ground state.", "In our tests on five chlorides and bromides, the gap in r²SCAN with a U was up to 1.5 eV too narrow. We have tested no fluoride, whose gap may be several eV too narrow.", "r²SCAN+U can choose the wrong magnetic order, or give one to a crystal that really has none."], "caution": "Some of these results are doubtful; see the notes after them.", "structure": {"cell": {"a": 4.987, "c": 12.973}, "sites": [["Fe", "3a", 0, 0, 0], ["Al", "3b", 0, 0, 0.5], ["F", "18f", 0.013, 0.4046, 0.247]], "relaxed_in": "r²SCAN+U (U = 2.5 eV on Fe)", "starting_structure": "a calculated one from the Alexandria database"}, "values": {"conductivity_W_per_m_K": 4.3, "conductivity_by_axis_W_per_m_K": {"a": 3.9, "b": 3.9, "c": 5.3}, "isotopically_pure_conductivity_W_per_m_K": 4.3, "conductivity_in_100_nm_grains_W_per_m_K": 3.9, "conductivity_by_axis_within_one_100_nm_grain_W_per_m_K": {"a": 3.5, "b": 3.5, "c": 4.6}, "frequency_below_which_heat_is_carried_in_100_nm_grains_cm-1": {"50%": 103, "90%": 333}, "percent_of_heat_by_the_lowest_three_branches_in_100_nm_grains": 68, "lattice_thermal_diffusivity_mm2_per_s": 1.3, "isochoric_heat_capacity_MJ_per_m3_K": 3.33, "heat_carriers": {"median_free_path_nm": 6.6, "median_speed_km_per_s": 3.1, "median_lifetime_ps": 2.0, "percent_of_heat_capacity_that_carries_half_the_heat": 2.4}, "frequency_below_which_heat_is_carried_cm-1": {"50%": 94, "90%": 313}, "percent_of_heat_by_frequency_cm-1": {"0 to 50": 21, "50 to 100": 33, "100 to 150": 19, "150 to 200": 7, "200 to 250": 5, "250 to 300": 3, "300 to 350": 3, "350 to 400": 0, "400 to 450": 3, "450 to 500": 2, "over 500": 3}, "percent_of_heat_by_branch": {"1": 30, "2": 28, "3": 14, "4": 2, "5": 3, "6": 2, "7 to 24": 20}, "modes_that_carry_the_most_heat": [{"branch": 2, "at": "q = (1/11, 0, 0)", "equivalent_wavevectors": 6, "frequency_cm-1": 29, "speed_km_per_s": 4.9, "lifetime_ps": 16, "percent_of_heat": 4.2}, {"branch": 1, "at": "q = (1/11, 0, 0)", "equivalent_wavevectors": 6, "frequency_cm-1": 25, "speed_km_per_s": 4.7, "lifetime_ps": 15, "percent_of_heat": 3.4}, {"branch": 2, "at": "q = (0, 1/11, 1/3)", "equivalent_wavevectors": 6, "frequency_cm-1": 40, "speed_km_per_s": 4.5, "lifetime_ps": 11, "percent_of_heat": 2.5}, {"branch": 3, "at": "q = (1/11, 0, 0)", "equivalent_wavevectors": 6, "frequency_cm-1": 39, "speed_km_per_s": 6.3, "lifetime_ps": 5.7, "percent_of_heat": 2.4}, {"branch": 3, "at": "q = (0, 0, 1/3)", "equivalent_wavevectors": 2, "frequency_cm-1": 53, "speed_km_per_s": 6.0, "lifetime_ps": 7.6, "percent_of_heat": 1.4}, {"branch": 1, "at": "q = (0, 1/11, 1/3)", "equivalent_wavevectors": 6, "frequency_cm-1": 35, "speed_km_per_s": 3.4, "lifetime_ps": 11, "percent_of_heat": 1.4}, {"branch": 1, "at": "q = (1/11, 0, 1/3)", "equivalent_wavevectors": 6, "frequency_cm-1": 32, "speed_km_per_s": 2.9, "lifetime_ps": 13, "percent_of_heat": 1.2}, {"branch": 3, "at": "q = (1/11, 0, 1/3)", "equivalent_wavevectors": 6, "frequency_cm-1": 65, "speed_km_per_s": 5.5, "lifetime_ps": 3.2, "percent_of_heat": 1.1}], "heat_capacity_weighted_anharmonic_linewidth_percent_of_frequency": 4.4, "cubic_forces_at_classical_thermal_displacements_percent_of_harmonic": 24, "four_phonon_percent_of_heat_carrying_phonons_scattering": 18, "tunnelling_percent_of_conductivity": 15}, "ground_state": {"method": "r²SCAN+U", "program": "dft", "energy_above_hull_meV_per_atom": 13, "magnetic_order": "antiferromagnetic"}, "notes_on_the_results": {"notes": ["The conductivity would be 20% higher without four-phonon scattering, and 2% lower in the relaxation-time approximation.", "Our own correction for the longest sound waves, which phono3py's mesh samples poorly, gives 7% of the conductivity.", "The grains' walls are taken to scatter every phonon. The conductivity in grains includes 0.66 W/(m K) of tunnelling, which was calculated again with the walls' scattering added to the modes' widths. The values by axis within one grain include tunnelling.", "Tunnelling isn't calculated again for the mean values without four-phonon scattering and with one isotope of each element, but is held at 0.66 W/(m K).", "By the fitted force constants, the lowest optical mode at Γ is 122 cm⁻¹, with 100% of its kinetic energy on F; and the lowest mode of the waves that double the cell, at q = (0, 1/2, 1), is 93 cm⁻¹, with 51% of its kinetic energy on F, 33% on Fe and 16% on Al. A mode can be low because its atoms are heavy, so these shares needn't show which atom is held most loosely.", "At 600 K its phonons are strongly damped. Heat then also shifts their frequencies, which is left out, and can change the value by a third or more.", "A separate calculation of its harmonic spectrum, by frozen waves, found no imaginary mode at its own wavevectors."]}, "run_times": {"this_property": ["Drawing of randomly displaced supercells: 2 s on 4 vCPUs (AMD EPYC).", "r²SCAN+U single point, 88 runs (spin-polarised): from 8 s (48 atoms, 6 k-points) to 26 s (80 atoms, 2×2×2 k-mesh) on 16 vCPUs (AMD EPYC), summing to 23 min.", "PBEsol+U single point (16 atoms, 50 k-points, spin-polarised): 7 s on 4 vCPUs (AMD EPYC).", "PBEsol+U single point (16 atoms, 242 k-points, spin-polarised): 6 s on 16 vCPUs (AMD EPYC).", "PBEsol+U relaxation (16 atoms, 50 k-points, spin-polarised, 7 steps): 14 s on 4 vCPUs (AMD EPYC).", "PBEsol+U single point with band energies, 2 runs (16 atoms, 242 k-points, spin-polarised): 8 s (bands at 10 k-points) and 9 s (bands at 47 k-points) on 16 vCPUs (AMD EPYC).", "PBEsol+U DFPT permittivity and Born charges with their ground state (16 atoms, 49 k-points, further k-points of its own for the field's response, spin-polarised): 12 s on 16 vCPUs (AMD EPYC).", "phono3py and FourPhonon, phonon Boltzmann transport with three-phonon scattering and randomly sampled four-phonon processes, after a fit of force constants to given forces (8 atoms, 1,089 three-phonon q-points): 4.1 min on 16 vCPUs (AMD EPYC).", "Together these used 7.3 vCPU-hours."]}}